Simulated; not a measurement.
{"formula": "C10H11Cl2NO2", "space_group": "Pc", "property": "refractive index and optical absorption", "method": {"name": "r²SCAN+rVV10 by independent particles, moved to HSE06's gap, without excitons, local fields, phonons or spin–orbit coupling", "program": "dft", "known_error": "In our tests on three crystals of molecules or rare-gas atoms the refractive index was 6 to 9% too high, partly because their relaxed cells are denser than the measured ones."}, "notes": ["Local fields, which are strong in a molecule or a molecular ion, would lower the index most along its bonds, and can halve the birefringence, though they hardly changed a carbonate's.", "The onsets rest on HSE06's gap, which is too narrow in such crystals, and leave out excitons, which lower a real edge and so take back much of that error, or reverse it. In our two tests, that gap lay 0.3 and 0.4 eV above the measured edge of absorption.", "Coordinates of k are in the reciprocal axes of the conventional cell.", "The remaining notes are on the crystal's structure and ground state.", "In a crystal of molecules, the gap in r²SCAN+rVV10 was typically 35 to 45% narrower than by G₀W₀ in our tests."], "values": {"refractive_index_at_long_wavelengths": 1.77, "electronic_permittivity": 3.12, "refractive_index_at_589_nm": 1.81, "refractive_index_at_589_nm_by_polarisation": {"along b": 1.68, "perpendicular to the ab plane": 1.85, "along a": 1.9}, "birefringence_at_long_wavelengths": 0.198, "birefringence_at_589_nm": 0.225, "abbe_number": 22, "onset_of_direct_absorption_at_1_per_μm_eV": 3.44, "onset_above_band_gap_eV": 0.07, "onset_of_direct_absorption_at_10_per_μm_eV": 4.04, "direct_absorption_at_589_nm_per_μm": 0, "efficiency_of_an_ideal_solar_cell_0.5_μm_thick_by_direct_absorption_percent": 1.3}, "structure": {"cell": {"a": 8.458, "b": 4.174, "c": 15.308, "beta": 106.71}, "sites": [["C", "2a", 0, 0.0004, 0], ["C", "2a", 0.0081, 0.0725, 0.0906], ["C", "2a", 0.1254, 0.2042, 0.4753], ["C", "2a", 0.1461, 0.0458, 0.6685], ["C", "2a", 0.6046, 0.4156, 0.8652], ["C", "2a", 0.6055, 0.4455, 0.5532], ["C", "2a", 0.7412, 0.2974, 0.9444], ["C", "2a", 0.742, 0.3639, 0.0345], ["C", "2a", 0.8681, 0.1136, 0.9296], ["C", "2a", 0.875, 0.2462, 0.1037], ["H", "2a", 0.0665, 0.3832, 0.4248], ["H", "2a", 0.1262, 0.0091, 0.7346], ["H", "2a", 0.1731, 0.2973, 0.6618], ["H", "2a", 0.2126, 0.3194, 0.5329], ["H", "2a", 0.4834, 0.3538, 0.8723], ["H", "2a", 0.4967, 0.4033, 0.0457], ["H", "2a", 0.6071, 0.3233, 0.3598], ["H", "2a", 0.5686, 0.2519, 0.5037], ["H", "2a", 0.6149, 0.3154, 0.8014], ["H", "2a", 0.6384, 0.3403, 0.6211], ["H", "2a", 0.8642, 0.0548, 0.86], ["O", "2a", 0.7526, 0.1683, 0.2179], ["O", "2a", 0.9746, 0.4574, 0.2499], ["N", "2a", 0.8677, 0.2948, 0.1976], ["Cl", "2a", 0.2502, 0.0285, 0.9192], ["Cl", "2a", 0.3384, 0.1607, 0.1744]], "relaxed_in": "r²SCAN+rVV10", "starting_structure": "a measured one from the Crystallography Open Database"}, "ground_state": {"method": "r²SCAN+rVV10", "program": "dft", "energy_above_hull_meV_per_atom": 353, "magnetic_order": "none"}, "notes_on_the_results": {"notes": ["Every transition is moved up by 0.94 eV, which makes the least direct gap 3.37 eV, as in HSE06. That is also its band gap.", "The transition across r²SCAN+rVV10's least direct gap, at the zone-boundary point k = (0, 0.5, 0), is weak: its Kane energy 2|p|²/m is 0.07 eV, as a mean over polarisations. The first transition at that point whose mean Kane energy is 1 eV or more lies 1.75 eV higher.", "Some polarisation reaches 1 per μm at 3.38 eV, and at 3.98 eV all of them do, a spread of 0.60 eV. The first polarisation lies at 42° from c and the last along b, 90° apart.", "Up to 10 eV, the mean ε₂, smoothed by 0.1 eV, has peaks of 1.3 at 4.1 eV, 5.2 at 5.7 eV and 1.1 at 7.2 eV.", "The remaining notes are on the crystal's structure and ground state.", "Its volume ends 9% smaller and its cell's b ends 8% shorter than in the measured structure from which it began. The calculation leaves out thermal and zero-point expansion."]}, "run_times": {"this_property": ["HSE06 single point with band energies (52 atoms, 18 k-points, bands at 6 k-points): 29 s on 16 vCPUs (AMD EPYC).", "r²SCAN+rVV10 single point with independent-particle optics (52 atoms, 40 k-points, 208 bands, k·p interpolation between the k-points): 52 s on 16 vCPUs (AMD EPYC).", "r²SCAN+rVV10 single point with independent-particle optics (52 atoms, 40 k-points, 1 k-point for the optics, 68 empty bands): 42 s on 16 vCPUs (AMD EPYC).", "Together these used 33 vCPU-minutes."]}}